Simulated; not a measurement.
{"material": "amorphous La₅₈Sr₄₂ oxide", "nominal_atomic_percent": {"La": 25.33, "O": 56.33, "Sr": 18.34}, "how_its_cells_were_made": "The learned potential PET-MAD-S 1.6 cooled 6 melts of about 103 atoms (starting temperature 3800 to 4400 K) at 84 to 290 K/ps, with its pressure corrected to DFT's, to 45% of their starting temperature, and then to 300 K in a few ps. VASP, in r²SCAN+rVV10 without spin, then relaxed each glass's atoms and volume at 0 K. Springs kept the hot anions from pairing. So fast a quench leaves more disorder than a real glass has, and the composition may really crystallise or unmix.", "cells": 6, "density": {"method": "The volume that VASP's r²SCAN+rVV10 gave after the learned potential's quench.", "known_error": "It was 4% from the measured density (root mean square) in 45 oxide glasses and dense films.", "g_per_cm3": 5.41}, "thermal_conductivity": {"method": "Calculated by the harmonic theory of Allen and Feldman, in r²SCAN+rVV10 without spin, by our plane-wave PAW DFT code. That relaxed each cell's atoms again at its volume, to 0.003 eV/Å, and found its force constants by perturbation theory, at 500 eV and Γ. They were interpolated to 4×4×4 wavevectors, with the long-ranged forces of the Born charges. A mode's diffusivity sums its couplings to the others by the heat flux, and we gave that sum's delta function a Gaussian's standard deviation of 0.7 to 0.72 meV, which is four spacings of the lower half of the modes. The modes have Bose–Einstein statistics, and the structure is frozen at every temperature. Anharmonicity, the long free paths of sound waves, any electrons' heat and a film's interfaces are left out.", "known_error": "It usually reads low, and it failed its check on films. For about 55 bulk oxide glasses at room temperature, it gave a median 0.8 of the measured value, and 0.65 to 1.1 for eight in ten. About a quarter of those were measured as diffusivities, which we multiplied by our own heat capacities. For 19 oxide and nitride films the median was 0.8 too, but that range was 0.5 to 1.6, and it predicted the changes between one laboratory's films no better than assuming none. In–Zn and In–Ga–Zn oxides read 0.45 to 0.75, and no oxide of Hf or Zr could be checked. Other temperatures are nearly unchecked, and the cold values can be much lower still, as Si₃N₄'s was at 100 K.", "numerical_tests": "In tests on three to fourteen oxide cells each, other k-points, a higher cutoff or HSE06 moved the value at 300 K by under 2%. Twice the atoms moved Al₂O₃'s by 2%, and SiO₂'s by −1 ± 8%. VASP's force constants, with our own sum, agreed within 3% in two cells.", "cautions": ["Some of these results are doubtful; see the notes after them."], "at_300_k_w_per_m_k": 0.7, "its_standard_error_over_the_cells": 0.007, "by_cell_at_300_k_w_per_m_k": {"1": 0.721, "2": 0.702, "3": 0.705, "4": 0.673, "5": 0.689, "6": 0.71}, "thermal_diffusivity_at_300_k_mm2_per_s": 0.357, "by_temperature_w_per_m_k": {"100 K": 0.453, "150 K": 0.567, "200 K": 0.634, "250 K": 0.674, "300 K": 0.7, "400 K": 0.729, "500 K": 0.743, "600 K": 0.752}, "notes_on_the_results": {"cautions": ["In cell 1, the Bragg reflections are near or over our limit for a glass, so there may be some crystalline order.", "In cells 1, 5 and 6, some interpolated modes away from Γ are imaginary, and are left out."]}}, "minimum_thermal_conductivity": {"method": "Cahill and Pohl's formula, for comparison, with the speeds of sound from Voigt's averages of VASP's r²SCAN+rVV10 elastic constants. For those a learned potential proposed how the ions follow a strain.", "known_error": "For about 75 oxides and nitrides, the value at 300 K was a median 1.0 times the measured one, and 0.7 to 1.6 for eight in ten. Such cells' Young's moduli average about a fifth under the measured ones, so the speeds are probably a tenth low.", "longitudinal_and_transverse_speeds_km_per_s": [4.07, 2.01], "at_300_k_w_per_m_k": 0.61, "at_high_temperature_w_per_m_k": 0.64}, "thermodynamics": {"method": "Our harmonic sums over the same r²SCAN+rVV10 modes of our DFT code, at constant volume.", "known_error": "They weren't checked against measurements. They leave out anharmonicity, expansion, the glass transition and the configurational entropy.", "heat_capacity_j_per_g_k": {"100 K": 0.199, "150 K": 0.271, "200 K": 0.316, "250 K": 0.344, "300 K": 0.362, "400 K": 0.383, "500 K": 0.393, "600 K": 0.399}, "vibrational_entropy_at_300_k_j_per_k_and_mole_of_atoms": 28.4, "zero_point_energy_mev_per_atom": 44.6}, "vibrations": {"method": "Our sums over the same harmonic r²SCAN+rVV10 modes and Allen–Feldman diffusivities of our DFT code, with the cells pooled. A participation ratio is 1 where all atoms share a mode's energy equally.", "known_error": "They weren't checked against measurements. In four cells of various glasses, VASP's wavenumbers agreed within about 5 cm⁻¹ (root mean square). So small a cell describes the lowest band poorly, and overstates a localised mode's participation ratio.", "columns": ["per cent of the modes", "their mean diffusivity in mm²/s", "per cent of the conductivity at 300 K", "their mean participation ratio at Γ", "per cent of the infrared intensity at Γ, by the Born charges of every cell"], "by_wavenumber_per_cm": {"0 to 50": [4.3, 0.745, 10.2, 0.28, 0.6], "50 to 100": [13.7, 0.511, 22.2, 0.31, 2.0], "100 to 150": [14.5, 0.451, 20.4, 0.35, 4.1], "150 to 200": [12.7, 0.332, 12.7, 0.39, 10.7], "200 to 250": [11.2, 0.245, 8.0, 0.38, 24.7], "250 to 300": [11.2, 0.262, 8.2, 0.32, 23.7], "300 to 350": [11.1, 0.257, 7.5, 0.31, 20.2], "350 to 400": [7.0, 0.218, 3.8, 0.27, 8.1], "400 to 450": [3.8, 0.231, 2.0, 0.26, 1.9], "450 to 500": [4.3, 0.252, 2.3, 0.25, 1.6], "500 to 550": [4.3, 0.265, 2.2, 0.22, 1.7], "550 to 600": [1.7, 0.194, 0.6, 0.14, 0.6], "600 to 650": [0.1, 0.01, 0.0, 0.03, 0.0]}}, "dielectric_response": {"method": "Perturbation theory in r²SCAN+rVV10 by our DFT code, on a shifted 2×2×2 mesh, with the ions' part from the harmonic modes at Γ. One soft mode can dominate that part in a cell, so these are medians over every cell.", "known_error": "These weren't themselves checked against measurements. In 356 oxide cells both constants were a median 2% above those of a method in VASP, whose static constant erred by about 25% against measured oxides. That one was 1.6 to 1.8 times too high for five of nine films with much La or Zr, and only 0.4 to 0.6 of the four highest measured constants, those of Nb₂O₅, SrTa₂O₆, LaLuO₃ and a bismuth borate.", "electronic_dielectric_constant": 3.88, "static_dielectric_constant": 22.6, "mean_born_charges_e": {"La": 3.88, "O": -2.53, "Sr": 2.41}}, "notes_on_the_results": {"remarks": ["3 of the 6 melts showed Bragg peaks at first, and ended amorphous only when cooled again, faster."]}, "run_times": ["r²SCAN+rVV10 relaxation, perturbation theory with a field and Allen–Feldman sums in our DFT code, 6 runs (101 to 103 atoms): 831 to 926 s each on 16 vCPUs (AMD EPYC)."]}